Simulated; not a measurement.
{"formula": "Ag2CoAlF7", "space_group": "P-1", "property": "infrared spectrum", "method": {"name": "r²SCAN+U (U = 2.3 eV on Co), from the harmonic vibrations at Γ and the Born charges, with those charges from Berry phases, and with the electronic permittivity in HSE06", "program": "dft", "known_error": "In our tests of r²SCAN on 200 measured infrared and Raman lines of 41 crystals, half of the frequencies were within 1.6% and nine in ten within 7%, soft ones worst, but no intensity was compared with a measurement; none of those tests was on a magnet."}, "notes": ["In our tests HSE06's electronic permittivity was 5% below the measured one in MnO, and 7 to 25% below PBEsol+U's in four oxides.", "By symmetry, the optical modes are 21Ag, seen in Raman spectra alone; and 42Au, seen in infrared spectra alone.", "The lines are at their harmonic, transverse frequencies. Stability away from Γ wasn't calculated. Intensities are areas, averaged over directions and for a mole of the formula as it's written. A relative one has the largest as 100, and is null where symmetry forbids the line. Only the main shares of the kinetic energy are given. A line with no motion named may still stretch bonds.", "The remaining notes are on the crystal's structure and ground state.", "In our tests on five chlorides and bromides, the gap in r²SCAN with a U was up to 1.5 eV too narrow. We have tested no fluoride, whose gap may be several eV too narrow.", "r²SCAN+U can choose the wrong magnetic order, or give one to a crystal that really has none.", "With a U, an order of the d orbitals can distort a crystal far more than it really does."], "caution": "Some of these results are doubtful; see the notes after them.", "structure": {"cell": {"a": 7.215, "b": 7.265, "c": 7.282, "alpha": 88.22, "beta": 60.38, "gamma": 60.71}, "sites": [["Ag", "1a", 0, 0, 0], ["Ag", "1b", 0, 0, 0.5], ["Ag", "1c", 0, 0.5, 0], ["Ag", "1d", 0.5, 0, 0], ["Co", "1g", 0, 0.5, 0.5], ["Co", "1h", 0.5, 0.5, 0.5], ["Al", "1e", 0.5, 0.5, 0], ["Al", "1f", 0.5, 0, 0.5], ["F", "2i", 0.1294, 0.6218, 0.6202], ["F", "2i", 0.2336, 0.1835, 0.4813], ["F", "2i", 0.2659, 0.7945, 0.1255], ["F", "2i", 0.2725, 0.435, 0.1811], ["F", "2i", 0.3115, 0.1271, 0.7952], ["F", "2i", 0.3852, 0.8205, 0.5623], ["F", "2i", 0.3984, 0.5127, 0.8163]], "relaxed_in": "r²SCAN+U (U = 2.3 eV on Co)", "starting_structure": "a calculated one from the Materials Cloud three-dimensional crystals database, as copied in the data set Massive Atomic Diversity"}, "values": {"infrared_active_lines": 42, "strongest_line_cm-1": 599, "its_intensity_km_per_mol": 449, "total_intensity_km_per_mol": 2856, "highest_polar_longitudinal_frequency_cm-1": 681, "lines": [{"frequency_cm-1": 7, "symmetry": "Au", "relative_intensity": 0, "raman_active": false, "kinetic_energy": "Ag 96%"}, {"frequency_cm-1": 17, "symmetry": "Au", "relative_intensity": 3, "raman_active": false, "kinetic_energy": "Ag 89%"}, {"frequency_cm-1": 44, "symmetry": "Ag", "relative_intensity": null, "raman_active": true, "kinetic_energy": "F 100%", "motion": "turns AlF₆ groups"}, {"frequency_cm-1": 44, "symmetry": "Au", "relative_intensity": 3, "raman_active": false, "kinetic_energy": "Ag 85%"}, {"frequency_cm-1": 50, "symmetry": "Au", "relative_intensity": 1, "raman_active": false, "kinetic_energy": "Ag 91%"}, {"frequency_cm-1": 52, "symmetry": "Au", "relative_intensity": 1, "raman_active": false, "kinetic_energy": "Ag 81%"}, {"frequency_cm-1": 57, "symmetry": "Au", "relative_intensity": 0, "raman_active": false, "kinetic_energy": "Ag 89%"}, {"frequency_cm-1": 61, "symmetry": "Au", "relative_intensity": 1, "raman_active": false, "kinetic_energy": "Ag 95%"}, {"frequency_cm-1": 72, "symmetry": "Au", "relative_intensity": 0, "raman_active": false, "kinetic_energy": "Ag 82%"}, {"frequency_cm-1": 74, "symmetry": "Au", "relative_intensity": 3, "raman_active": false, "kinetic_energy": "Ag 75%, F 18%"}, {"frequency_cm-1": 88, "symmetry": "Au", "relative_intensity": 7, "raman_active": false, "kinetic_energy": "Ag 55%, F 23%, Co 16%"}, {"frequency_cm-1": 92, "symmetry": "Ag", "relative_intensity": null, "raman_active": true, "kinetic_energy": "F 100%", "motion": "turns AlF₆ groups"}, {"frequency_cm-1": 99, "symmetry": "Au", "relative_intensity": 3, "raman_active": false, "kinetic_energy": "Ag 44%, Co 35%, F 19%"}, {"frequency_cm-1": 112, "symmetry": "Au", "relative_intensity": 5, "raman_active": false, "kinetic_energy": "Ag 46%, F 30%, Co 21%"}, {"frequency_cm-1": 121, "symmetry": "Ag", "relative_intensity": null, "raman_active": true, "kinetic_energy": "F 100%", "motion": "turns AlF₆ groups"}, {"frequency_cm-1": 129, "symmetry": "Ag", "relative_intensity": null, "raman_active": true, "kinetic_energy": "F 100%", "motion": "turns AlF₆ groups"}, {"frequency_cm-1": 134, "symmetry": "Au", "relative_intensity": 4, "raman_active": false, "kinetic_energy": "F 57%, Co 21%"}, {"frequency_cm-1": 137, "symmetry": "Ag", "relative_intensity": null, "raman_active": true, "kinetic_energy": "F 100%", "motion": "turns AlF₆ groups"}, {"frequency_cm-1": 140, "symmetry": "Au", "relative_intensity": 4, "raman_active": false, "kinetic_energy": "F 59%, Ag 16%", "motion": "shifts AlF₆ groups"}, {"frequency_cm-1": 148, "symmetry": "Ag", "relative_intensity": null, "raman_active": true, "kinetic_energy": "F 100%"}, {"frequency_cm-1": 150, "symmetry": "Au", "relative_intensity": 3, "raman_active": false, "kinetic_energy": "F 50%, Ag 23%, Co 22%"}, {"frequency_cm-1": 155, "symmetry": "Au", "relative_intensity": 7, "raman_active": false, "kinetic_energy": "F 51%, Ag 24%, Co 18%"}, {"frequency_cm-1": 166, "symmetry": "Au", "relative_intensity": 19, "raman_active": false, "kinetic_energy": "F 47%, Co 42%"}, {"frequency_cm-1": 167, "symmetry": "Ag", "relative_intensity": null, "raman_active": true, "kinetic_energy": "F 100%", "motion": "turns AlF₆ groups"}, {"frequency_cm-1": 177, "symmetry": "Au", "relative_intensity": 15, "raman_active": false, "kinetic_energy": "F 53%, Co 39%"}, {"frequency_cm-1": 181, "symmetry": "Au", "relative_intensity": 8, "raman_active": false, "kinetic_energy": "F 61%, Co 33%"}, {"frequency_cm-1": 191, "symmetry": "Au", "relative_intensity": 10, "raman_active": false, "kinetic_energy": "F 68%, Co 26%"}, {"frequency_cm-1": 208, "symmetry": "Au", "relative_intensity": 0, "raman_active": false, "kinetic_energy": "F 96%", "motion": "bends AlF₆ groups"}, {"frequency_cm-1": 219, "symmetry": "Ag", "relative_intensity": null, "raman_active": true, "kinetic_energy": "F 100%"}, {"frequency_cm-1": 222, "symmetry": "Au", "relative_intensity": 8, "raman_active": false, "kinetic_energy": "F 81%, Co 17%", "motion": "bends AlF₆ groups"}, {"frequency_cm-1": 234, "symmetry": "Au", "relative_intensity": 2, "raman_active": false, "kinetic_energy": "F 81%", "motion": "bends AlF₆ groups"}, {"frequency_cm-1": 236, "symmetry": "Au", "relative_intensity": 5, "raman_active": false, "kinetic_energy": "F 78%, Co 17%", "motion": "bends AlF₆ groups"}, {"frequency_cm-1": 258, "symmetry": "Au", "relative_intensity": 6, "raman_active": false, "kinetic_energy": "F 81%", "motion": "bends AlF₆ groups"}, {"frequency_cm-1": 262, "symmetry": "Au", "relative_intensity": 3, "raman_active": false, "kinetic_energy": "F 85%", "motion": "bends AlF₆ groups"}, {"frequency_cm-1": 281, "symmetry": "Ag", "relative_intensity": null, "raman_active": true, "kinetic_energy": "F 100%", "motion": "bends AlF₆ groups"}, {"frequency_cm-1": 281, "symmetry": "Ag", "relative_intensity": null, "raman_active": true, "kinetic_energy": "F 100%", "motion": "bends AlF₆ groups"}, {"frequency_cm-1": 290, "symmetry": "Au", "relative_intensity": 43, "raman_active": false, "kinetic_energy": "F 67%, Co 29%"}, {"frequency_cm-1": 297, "symmetry": "Au", "relative_intensity": 10, "raman_active": false, "kinetic_energy": "F 68%, Co 26%", "motion": "stretches Co–F"}, {"frequency_cm-1": 323, "symmetry": "Ag", "relative_intensity": null, "raman_active": true, "kinetic_energy": "F 100%", "motion": "bends AlF₆ groups"}, {"frequency_cm-1": 329, "symmetry": "Ag", "relative_intensity": null, "raman_active": true, "kinetic_energy": "F 100%", "motion": "bends AlF₆ groups"}, {"frequency_cm-1": 333, "symmetry": "Au", "relative_intensity": 19, "raman_active": false, "kinetic_energy": "Co 54%, F 41%", "motion": "stretches Co–F"}, {"frequency_cm-1": 338, "symmetry": "Ag", "relative_intensity": null, "raman_active": true, "kinetic_energy": "F 100%", "motion": "bends AlF₆ groups"}, {"frequency_cm-1": 341, "symmetry": "Ag", "relative_intensity": null, "raman_active": true, "kinetic_energy": "F 100%", "motion": "bends AlF₆ groups"}, {"frequency_cm-1": 357, "symmetry": "Ag", "relative_intensity": null, "raman_active": true, "kinetic_energy": "F 100%", "motion": "stretches Co–F"}, {"frequency_cm-1": 366, "symmetry": "Au", "relative_intensity": 23, "raman_active": false, "kinetic_energy": "F 68%, Al 24%", "motion": "bends AlF₆ groups"}, {"frequency_cm-1": 370, "symmetry": "Au", "relative_intensity": 2, "raman_active": false, "kinetic_energy": "F 73%, Al 22%", "motion": "bends AlF₆ groups"}, {"frequency_cm-1": 394, "symmetry": "Ag", "relative_intensity": null, "raman_active": true, "kinetic_energy": "F 100%", "motion": "stretches Al–F antisymmetrically"}, {"frequency_cm-1": 407, "symmetry": "Au", "relative_intensity": 5, "raman_active": false, "kinetic_energy": "F 51%, Al 34%", "motion": "bends AlF₆ groups"}, {"frequency_cm-1": 418, "symmetry": "Au", "relative_intensity": 27, "raman_active": false, "kinetic_energy": "F 75%, Co 16%", "motion": "stretches Co–F"}, {"frequency_cm-1": 422, "symmetry": "Ag", "relative_intensity": null, "raman_active": true, "kinetic_energy": "F 100%", "motion": "stretches Al–F antisymmetrically"}, {"frequency_cm-1": 423, "symmetry": "Au", "relative_intensity": 19, "raman_active": false, "kinetic_energy": "F 62%, Al 20%, Co 17%", "motion": "stretches Co–F"}, {"frequency_cm-1": 429, "symmetry": "Ag", "relative_intensity": null, "raman_active": true, "kinetic_energy": "F 100%", "motion": "stretches Al–F antisymmetrically"}, {"frequency_cm-1": 453, "symmetry": "Au", "relative_intensity": 33, "raman_active": false, "kinetic_energy": "F 49%, Al 35%", "motion": "bends AlF₆ groups"}, {"frequency_cm-1": 455, "symmetry": "Au", "relative_intensity": 3, "raman_active": false, "kinetic_energy": "F 54%, Al 33%", "motion": "bends AlF₆ groups"}, {"frequency_cm-1": 529, "symmetry": "Ag", "relative_intensity": null, "raman_active": true, "kinetic_energy": "F 100%", "motion": "stretches Al–F antisymmetrically"}, {"frequency_cm-1": 538, "symmetry": "Au", "relative_intensity": 93, "raman_active": false, "kinetic_energy": "Al 55%, F 45%", "motion": "stretches Al–F antisymmetrically"}, {"frequency_cm-1": 538, "symmetry": "Au", "relative_intensity": 25, "raman_active": false, "kinetic_energy": "Al 58%, F 42%", "motion": "stretches Al–F antisymmetrically"}, {"frequency_cm-1": 577, "symmetry": "Ag", "relative_intensity": null, "raman_active": true, "kinetic_energy": "F 100%", "motion": "stretches Al–F symmetrically"}, {"frequency_cm-1": 599, "symmetry": "Ag", "relative_intensity": null, "raman_active": true, "kinetic_energy": "F 100%", "motion": "stretches Al–F symmetrically"}, {"frequency_cm-1": 599, "symmetry": "Au", "relative_intensity": 100, "raman_active": false, "kinetic_energy": "F 50%, Al 49%", "motion": "stretches Al–F antisymmetrically"}, {"frequency_cm-1": 604, "symmetry": "Au", "relative_intensity": 19, "raman_active": false, "kinetic_energy": "Al 51%, F 49%", "motion": "stretches Al–F antisymmetrically"}, {"frequency_cm-1": 614, "symmetry": "Au", "relative_intensity": 2, "raman_active": false, "kinetic_energy": "F 52%, Al 47%", "motion": "stretches Al–F antisymmetrically"}, {"frequency_cm-1": 617, "symmetry": "Au", "relative_intensity": 89, "raman_active": false, "kinetic_energy": "F 55%, Al 45%", "motion": "stretches Al–F antisymmetrically"}]}, "ground_state": {"method": "r²SCAN+U", "program": "dft", "energy_above_hull_meV_per_atom": 6, "magnetic_order": "ferrimagnetic"}, "notes_on_the_results": {"notes": ["The second strongest line, at 538 cm⁻¹, is 93% as strong as the strongest, so a small error could make them change places.", "The Born charges, as means over directions and each element's atoms, are 1.37 for Ag, 2.24 for Co, 3.05 for Al and −1.15 for F.", "The polar mode at 7 cm⁻¹ is so soft that a small error in the forces would move it far.", "The lowest vibration at Γ, at 7 cm⁻¹, is too near zero to tell whether the crystal would distort.", "The remaining notes are on the crystal's structure and ground state.", "The crystal's structure is within 0.1 Å of space group C2/c.", "The crystal's relaxation began in space group Imma with 22 atoms in the primitive cell, and didn't keep that symmetry.", "Its opposed Co moments are equal, as in an antiferromagnet, and it counts as ferrimagnetic only because no symmetry relates their sites."]}, "run_times": {"this_property": ["r²SCAN+U finite-difference Γ-point phonons with their ground state (22 atoms, 4×4×4 k-mesh, spin-polarised): 2.1 h on 16 vCPUs (Intel Xeon).", "r²SCAN+U single point with Berry-phase polarisation, 67 runs (22 atoms, 4×4×4 k-mesh, spin-polarised): 77 s to 3.1 min each on 16 vCPUs, summing to 2.3 h.", "HSE06 single point (22 atoms, 3×3×3 k-mesh, spin-polarised): 7.3 min on 16 vCPUs (AMD EPYC).", "HSE06 DFPT permittivity and Born charges with their ground state (22 atoms, 3×3×3 k-mesh, spin-polarised): 19 min on 32 vCPUs (AMD EPYC).", "Together these used 82 vCPU-hours."]}}